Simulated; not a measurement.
{"material": "amorphous SiO₂/largely crystalline HfO₂ with an oxide layer of 75% Nd and 25% Dy", "family": "dipole layers between amorphous silica and largely crystalline hafnia", "design": {"dopant": "Dy", "codopant": "Nd", "share": 75}, "added_cations_1e14_per_cm2": {"Dy": 1.81, "Nd": 5.44}, "method": "Learned potentials made this structure. NEP89 quenched the two films, and PET-MAD relaxed them, and then, with every mass set to 25 u, melted the middle of the stack at 5000 K, held it at 3200 K for 4.5 ps, cooled it to 1400 K in 9 ps and then to 100 K, and relaxed it. r²SCAN in our DFT code at 500 eV (PAW, Γ point, dipole correction) then relaxed it for up to 12 steps, towards 0.12 eV/Å. Atoms tagged 0 stayed where the potentials put them, and those tagged 2 moved as one body. The undoped stacks' and crystalline oxides' values were calculated beforehand in our DFT code, with the same PAW files. A threshold shift is the vacuum step of a blank, which is the same stack with a layer of HfO₂, less this stack's. The learned potential is poor for open 4f shells, so it melted Y in place of Dy, and only the DFT relaxation tells the two apart. There Dy is trivalent, with its 4f electrons held in the core, so their levels are left out of the gap. The learned potential is poor for open 4f shells, so it melted La in place of Nd, and only the DFT relaxation tells the two apart. There Nd is trivalent, with its 4f electrons held in the core, so their levels are left out of the gap.", "check_against_measurements": "This method missed its check: for six elements, differences between mean shifts were 0.32 V off, where 0.25 was allowed and predicting no change gives 0.44. That supports a large change's direction, and not its size. The other quantities are unchecked. Measured with Dy alone, in other stacks: about −0.25 V from a 1 nm cap, of which an unknown share reached the interface (Van Elshocht et al., Journal of Vacuum Science and Technology B 27, 209, 2009). No measured shift was compared for Nd.", "limits": "There is no silicon channel, gate metal or fixed charge, and the layer was put at the interface by hand. The potentials have no explicit long-range electrostatics. PET-MAD's energies favour large dipoles more than r²SCAN's do, so it probably exaggerates differences between layers. The slab's free faces can set its gap. The melt's height is fixed by an assumed volume for each oxide, which the added thickness mostly repeats.", "note": "This is one small glass. Its step scatters from glass to glass by 0.6 to 1.2 V, depending on the layer, so only the mean of many is a prediction. A state's shares are as our DFT code divides it among the atoms, and another division would give other shares.", "caution": "Some of these results are doubtful; see the notes after them.", "zero_of_the_shifts": "The blank only adds HfO₂ to HfO₂, which should shift nothing, yet its vacuum step lies 0.26 ± 0.05 V from that of the stack with no layer, for an unknown cause. So the zero of these shifts is unsure by about that much, and those from the blank were mostly more negative than the measured ones.", "threshold_shift_of_all_cells_V": {"mean": -0.584, "standard_error": 0.072, "cells": 128, "mean_from_the_stack_with_no_layer": -0.319}, "r2SCAN": {"vacuum_step_hafnia_less_silica_eV": -1.195, "slab_gap_eV": 3.903, "highest_filled_state_shares": {"O": 0.94, "Si": 0.0, "Hf": 0.01, "Nd": 0.03, "Dy": 0.01}, "lowest_empty_state_shares": {"O": 0.39, "Si": 0.0, "Hf": 0.61, "Nd": 0.0, "Dy": 0.0}, "threshold_shift_V": -0.422, "largest_force_left_eV_per_angstrom": 0.074, "dopants": {"Dy": {"effective_coordination_number": 5.14, "oxygen_bond_angstrom": 2.272, "share_of_its_oxygens_on_Si": 0.2, "share_of_its_oxygens_on_Hf": 0.7}, "Nd": {"effective_coordination_number": 4.69, "oxygen_bond_angstrom": 2.342, "share_of_its_oxygens_on_Si": 0.57, "share_of_its_oxygens_on_Hf": 0.39}}, "Si_O_Si_bridges": 43, "oxygens_on_one_Si": 10, "O_O_bonds": 0}, "structure_from_the_learned_potentials": {"cell_angstrom": [10.5, 10.5, 29.0], "elements": "O O O O Si O Si O O O O O Si O O Si Si Si O Si Si O O O Si O Si O O Si O O O Si O O O O O Si Si O O Si O O O O O Si Si O O O O O O Si Si O Si O O O Si Si O O Si O O Si O O Hf Hf O O O O O O O O O Hf Hf O Hf O Hf Hf Hf Hf O O Hf O Hf O O O O O O O O Hf Hf O Hf Hf Hf O O O Hf O O O O O O Hf O Hf O O O O O O Hf Hf O O O Hf O O O O Hf Hf Nd O Dy O O O O O O Nd O Nd O O O O Nd Dy Nd Nd", "tags": "10110000110111101011100100001110110111110001000101110100000011100101001011211212112221121211122221221211121222221122222121121111121221211112221211111111111111111111", "positions_angstrom": [[4.032, 8.813, 9.32], [8.443, 6.073, 7.607], [0.689, 4.284, 14.65], [7.566, 6.112, 12.092], [9.724, 2.888, 8.088], [2.887, 0.908, 7.793], [4.263, 3.494, 6.761], [10.034, 6.24, 5.597], [0.783, 9.251, 9.873], [2.211, 2.212, 12.672], [4.219, 4.968, 6.094], [9.941, 6.352, 10.135], [3.402, 1.83, 9.06], [5.7, 6.996, 10.079], [1.423, 7.352, 11.459], [7.697, 0.242, 5.618], [1.445, 2.899, 11.348], [8.454, 5.959, 5.974], [8.013, 3.337, 11.598], [0.572, 5.972, 11.335], [4.97, 6.104, 11.347], [3.634, 6.554, 7.956], [2.22, 6.694, 5.791], [10.443, 2.382, 11.508], [1.938, 1.7, 6.706], [7.77, 4.581, 5.384], [6.352, 8.117, 5.878], [4.83, 7.526, 5.733], [7.649, 5.027, 9.729], [8.91, 2.074, 11.009], [5.622, 4.606, 11.396], [3.028, 2.708, 6.005], [8.883, 8.816, 8.871], [8.998, 5.537, 9.042], [8.655, 2.882, 6.901], [9.077, 2.04, 9.35], [10.493, 0.102, 18.227], [4.867, 6.792, 12.787], [2.228, 2.288, 10.074], [7.279, 4.752, 11.3], [7.491, 9.409, 8.261], [9.236, 10.458, 5.175], [0.541, 7.594, 7.692], [2.075, 0.615, 13.28], [6.641, 9.567, 5.146], [3.904, 3.24, 8.353], [10.012, 4.357, 8.723], [8.391, 0.752, 11.723], [6.643, 8.289, 7.461], [4.188, 7.191, 9.345], [10.111, 5.43, 14.244], [5.114, 9.434, 11.686], [7.672, 0.173, 7.252], [9.911, 8.958, 12.183], [0.144, 10.117, 7.459], [0.609, 8.67, 5.291], [5.844, 3.1, 6.59], [0.024, 8.908, 8.54], [0.727, 7.261, 6.092], [7.322, 1.73, 5.066], [0.828, 8.886, 11.48], [1.442, 4.55, 11.258], [3.548, 6.218, 10.504], [1.306, 0.767, 5.534], [0.179, 10.134, 5.829], [4.991, 9.877, 10.155], [0.671, 2.4, 7.507], [10.262, 6.768, 15.155], [3.73, 6.478, 6.358], [7.495, 7.1, 5.332], [4.479, 0.895, 9.837], [7.357, 3.101, 5.972], [7.827, 10.484, 18.684], [10.153, 1.877, 20.314], [7.362, 7.205, 23.506], [0.89, 3.638, 19.788], [7.872, 5.594, 16.918], [8.51, 1.956, 23.934], [2.625, 7.791, 14.302], [8.836, 3.707, 22.121], [2.427, 9.271, 19.912], [10.32, 7.196, 18.139], [3.26, 5.452, 23.931], [0.862, 3.703, 21.928], [0.823, 8.955, 23.886], [1.106, 0.278, 19.871], [8.842, 1.841, 18.604], [8.511, 8.954, 23.934], [6.09, 3.578, 19.618], [6.111, 3.708, 21.921], [3.744, 8.99, 18.424], [4.198, 8.618, 13.543], [1.049, 7.226, 19.781], [7.362, 3.706, 23.507], [3.266, 8.959, 23.93], [6.07, 8.957, 23.875], [4.702, 8.958, 22.401], [5.257, 8.86, 15.135], [9.954, 8.956, 22.412], [3.265, 1.956, 23.93], [4.958, 7.235, 18.193], [3.581, 3.706, 22.113], [2.56, 9.728, 16.94], [10.302, 8.917, 20.212], [1.829, 1.992, 19.008], [3.586, 7.206, 22.121], [1.852, 10.008, 12.077], [4.701, 1.958, 22.4], [7.365, 0.204, 23.507], [0.821, 1.957, 23.889], [9.953, 1.957, 22.413], [2.115, 3.704, 23.511], [6.127, 0.409, 19.815], [2.424, 7.359, 18.277], [8.834, 7.209, 22.116], [6.065, 5.457, 23.878], [2.115, 7.206, 23.511], [6.112, 7.204, 21.919], [0.864, 7.209, 21.927], [4.844, 5.474, 20.246], [3.585, 0.208, 22.114], [2.142, 5.156, 19.474], [6.907, 1.404, 14.93], [2.12, 0.205, 23.512], [5.024, 0.052, 18.128], [6.157, 7.036, 19.833], [7.86, 7.627, 18.964], [7.416, 1.99, 20.151], [4.881, 1.958, 20.27], [0.818, 5.46, 23.879], [2.978, 2.259, 15.793], [8.508, 5.458, 23.93], [4.699, 5.455, 22.403], [3.697, 5.54, 18.224], [6.069, 1.959, 23.874], [5.226, 8.946, 20.222], [10.256, 5.607, 20.298], [8.862, 5.664, 18.565], [7.343, 5.255, 19.802], [8.838, 0.206, 22.121], [0.864, 0.205, 21.931], [6.113, 0.205, 21.921], [9.127, 9.014, 18.181], [9.949, 5.459, 22.406], [2.876, 4.101, 14.648], [9.497, 1.825, 16.582], [1.241, 1.137, 16.522], [7.287, 2.969, 17.964], [0.865, 0.578, 14.366], [4.854, 3.98, 18.056], [6.563, 9.78, 9.553], [2.857, 5.566, 16.397], [8.567, 4.991, 14.399], [7.676, 7.246, 15.211], [7.602, 8.848, 13.602], [7.75, 8.34, 11.469], [9.887, 3.811, 18.476], [8.84, 9.015, 16.259], [10.252, 5.812, 12.679], [3.513, 0.144, 13.862], [7.882, 3.335, 15.774], [1.621, 7.482, 16.103], [4.936, 0.621, 15.782], [8.799, 0.159, 14.059]]}, "structure_after_r2SCAN": {"cell_angstrom": [10.5, 10.5, 29.0], "elements": "O O O O Si O Si O O O O O Si O O Si Si Si O Si Si O O O Si O Si O O Si O O O Si O O O O O Si Si O O Si O O O O O Si Si O O O O O O Si Si O Si O O O Si Si O O Si O O Si O O Hf Hf O O O O O O O O O Hf Hf O Hf O Hf Hf Hf Hf O O Hf O Hf O O O O O O O O Hf Hf O Hf Hf Hf O O O Hf O O O O O O Hf O Hf O O O O O O Hf Hf O O O Hf O O O O Hf Hf Nd O Dy O O O O O O Nd O Nd O O O O Nd Dy Nd Nd", "tags": "10110000110111101011100100001110110111110001000101110100000011100101001011211212112221121211122221221211121222221122222121121111121221211112221211111111111111111111", "positions_angstrom": [[4.046, 8.854, 9.26], [8.443, 6.073, 7.607], [0.35, 4.158, 14.66], [7.625, 6.336, 12.0], [9.724, 2.888, 8.088], [2.887, 0.908, 7.793], [4.263, 3.494, 6.761], [10.034, 6.24, 5.597], [0.78, 9.254, 9.867], [2.188, 2.311, 12.61], [4.219, 4.968, 6.094], [10.019, 6.4, 10.047], [3.4, 1.836, 9.042], [5.744, 7.088, 10.051], [1.419, 7.39, 11.482], [7.697, 0.242, 5.618], [1.452, 2.971, 11.258], [8.454, 5.959, 5.974], [8.039, 3.453, 11.598], [0.624, 6.0, 11.238], [5.052, 6.25, 11.379], [3.634, 6.554, 7.956], [2.22, 6.694, 5.791], [10.441, 2.522, 11.447], [1.938, 1.7, 6.706], [7.77, 4.581, 5.384], [6.352, 8.117, 5.878], [4.83, 7.526, 5.733], [7.675, 5.103, 9.735], [8.905, 2.169, 11.009], [5.694, 4.75, 11.466], [3.028, 2.708, 6.005], [8.878, 8.823, 8.88], [9.025, 5.562, 9.03], [8.655, 2.882, 6.901], [9.049, 2.065, 9.35], [10.311, 0.137, 18.002], [4.96, 6.947, 12.816], [2.204, 2.266, 10.027], [7.343, 4.898, 11.322], [7.491, 9.409, 8.261], [9.236, 10.458, 5.175], [0.541, 7.594, 7.692], [2.038, 0.697, 13.187], [6.641, 9.567, 5.146], [3.904, 3.24, 8.353], [10.012, 4.357, 8.723], [8.419, 0.846, 11.748], [6.643, 8.289, 7.461], [4.218, 7.23, 9.329], [9.953, 5.381, 14.081], [5.109, 9.501, 11.642], [7.672, 0.173, 7.252], [9.88, 8.971, 12.174], [0.144, 10.117, 7.459], [0.609, 8.67, 5.291], [5.844, 3.1, 6.59], [0.024, 8.908, 8.54], [0.727, 7.261, 6.092], [7.322, 1.73, 5.066], [0.802, 8.919, 11.48], [1.55, 4.609, 11.121], [3.608, 6.326, 10.555], [1.306, 0.767, 5.534], [0.179, 10.134, 5.829], [4.983, 9.917, 10.112], [0.671, 2.4, 7.507], [10.152, 6.767, 14.905], [3.73, 6.478, 6.358], [7.495, 7.1, 5.332], [4.5, 0.939, 9.815], [7.357, 3.101, 5.972], [7.661, 10.486, 18.45], [9.989, 1.919, 20.054], [7.198, 7.25, 23.239], [0.69, 3.677, 19.507], [7.743, 5.628, 16.661], [8.345, 2.001, 23.666], [2.565, 8.009, 14.146], [8.672, 3.752, 21.854], [2.318, 9.367, 19.646], [10.177, 7.223, 17.89], [3.095, 5.497, 23.664], [0.698, 3.748, 21.661], [0.658, 9.0, 23.619], [0.957, 0.31, 19.616], [8.666, 1.834, 18.362], [8.347, 8.999, 23.667], [5.916, 3.612, 19.33], [5.946, 3.753, 21.654], [3.615, 9.047, 18.144], [4.222, 8.77, 13.52], [0.897, 7.236, 19.518], [7.198, 3.75, 23.24], [3.101, 9.004, 23.663], [5.905, 9.002, 23.608], [4.537, 9.003, 22.133], [5.151, 9.07, 15.177], [9.789, 9.001, 22.144], [3.1, 2.001, 23.662], [4.813, 7.276, 17.922], [3.417, 3.75, 21.846], [2.338, 9.783, 16.742], [10.165, 8.951, 19.952], [1.632, 2.038, 18.708], [3.421, 7.251, 21.854], [1.818, 10.092, 11.996], [4.537, 2.002, 22.133], [7.2, 0.249, 23.24], [0.656, 2.002, 23.621], [9.788, 2.002, 22.146], [1.95, 3.749, 23.243], [5.963, 0.451, 19.553], [2.284, 7.416, 18.051], [8.67, 7.254, 21.848], [5.9, 5.501, 23.611], [1.95, 7.25, 23.244], [5.947, 7.249, 21.652], [0.699, 7.253, 21.66], [4.657, 5.535, 19.978], [3.42, 0.253, 21.846], [1.952, 5.179, 19.165], [6.847, 1.563, 14.774], [1.955, 0.25, 23.245], [4.848, 0.148, 17.88], [5.988, 7.076, 19.563], [7.717, 7.65, 18.735], [7.263, 2.035, 19.892], [4.721, 2.005, 20.008], [0.653, 5.505, 23.612], [2.892, 2.323, 15.646], [8.343, 5.503, 23.663], [4.534, 5.5, 22.135], [3.54, 5.6, 17.953], [5.904, 2.003, 23.607], [5.067, 8.991, 19.948], [10.091, 5.63, 20.035], [8.689, 5.72, 18.321], [7.156, 5.284, 19.524], [8.673, 0.25, 21.854], [0.699, 0.25, 21.664], [5.948, 0.25, 21.654], [8.992, 9.036, 17.956], [9.784, 5.504, 22.139], [2.56, 4.102, 14.492], [9.372, 1.774, 16.32], [1.145, 1.187, 16.366], [7.085, 2.939, 17.675], [0.794, 0.656, 14.227], [4.668, 4.027, 17.796], [6.568, 9.822, 9.538], [2.701, 5.674, 16.113], [8.374, 5.069, 14.142], [7.684, 7.25, 14.903], [7.422, 9.012, 13.51], [7.72, 8.569, 11.416], [9.679, 3.832, 18.195], [8.804, 9.016, 16.022], [10.29, 5.639, 12.534], [3.501, 0.29, 13.754], [7.932, 3.388, 15.608], [1.472, 7.597, 15.874], [4.873, 0.835, 15.639], [8.7, 0.234, 14.085]]}, "notes_on_the_results": {"known_limit": "Where our DFT code holds a lanthanide's 4f shell in the core, it uses pslibrary's PAW files with an added f projector. That projector was set by agreement with VASP, so a repeat in VASP isn't wholly independent. "}, "run_times": ["melt and quench of 2 cells with the learned potential PET-MAD, 64 runs (164 atoms): 2,217 to 6,336 s each on 4 vCPUs (AMD EPYC, Intel Xeon).", "r²SCAN relaxation in our DFT code, 128 runs (164 atoms): 153 to 1,060 s each on 16 vCPUs (AMD EPYC, Intel Xeon).", "HSE06 single point in our DFT code, 4 runs (164 atoms): 430 to 1,171 s each on 16 vCPUs (AMD EPYC, Intel Xeon)."]}